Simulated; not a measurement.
{"formula": "Ti5PdZn6", "space_group": "Immm", "property": "electric field gradients and quadrupole couplings", "method": {"name": "r²SCAN", "program": "our DFT code", "known_error": "In our tests on 74 crystals, none a known magnet or with a U, 83 quadrupole couplings lay typically 10% from the measured ones, but small ones can be far off, and in four salts with nearly degenerate d orbitals Fe's Mössbauer splittings were mostly 1.6 to 3 times too large."}, "notes": ["The gradients are for atoms at rest. Vzz is the tensor's principal value of largest size. A coupling is the size of eQVzz/h, for the isotope's tabulated quadrupole moment Q (Stone, IAEA, INDC(NDS)-0833, 2021). A site's number counts its element's sites in the structure's order.", "The gradient at Pd is what is left of large parts that cancel. In our repeats of gradients over 0.3 × 10²¹ V/m² that passed our other checks, our DFT code's and VASP's sizes differed by over a quarter at 3 of 36 sites of Pd and 12 of 55 of Pt.", "The remaining notes are on the crystal's structure and ground state.", "r²SCAN can give a metal moments that are too large, or that the real one lacks, and can choose the wrong order."], "caution": "Some of these results are doubtful; see the notes after them.", "structure": {"cell": {"a": 3.974, "b": 7.592, "c": 12.019}, "sites": [["Ti", "2a", 0, 0, 0], ["Ti", "4i", 0, 0, 0.3233], ["Ti", "4j", 0.5, 0, 0.1618], ["Pd", "2d", 0.5, 0, 0.5], ["Zn", "4h", 0, 0.2388, 0.5], ["Zn", "8l", 0, 0.2558, 0.1638]], "relaxed_in": "r²SCAN", "starting_structure": "a calculated one from the Alexandria database"}, "values": {"sites": {"Ti1": {"Vzz_1e21_V_per_m2": 3.8, "asymmetry": 0.42, "isotope": "49Ti", "quadrupole_coupling_size_MHz": 22.7, "highest_NQR_line_MHz": 4.78}, "Ti2": {"Vzz_1e21_V_per_m2": 2.08, "asymmetry": 0.45, "isotope": "49Ti", "quadrupole_coupling_size_MHz": 12.4, "highest_NQR_line_MHz": 2.6}, "Ti3": {"Vzz_1e21_V_per_m2": 1.18, "asymmetry": 0.91, "isotope": "49Ti", "quadrupole_coupling_size_MHz": 7.03, "highest_NQR_line_MHz": 1.37}, "Pd": {"Vzz_1e21_V_per_m2": -2.74, "asymmetry": 0.95, "isotope": "105Pd", "quadrupole_coupling_size_MHz": 43.8, "highest_NQR_line_MHz": 11.7}, "Zn1": {"Vzz_1e21_V_per_m2": 2.38, "asymmetry": 0.62, "Vzz_axis": "along a", "isotope": "67Zn", "quadrupole_coupling_size_MHz": 7.03, "highest_NQR_line_MHz": 1.98}, "Zn2": {"Vzz_1e21_V_per_m2": -4.14, "asymmetry": 0.26, "Vzz_axis": "at 56° to its shortest bond (to Pd)", "isotope": "67Zn", "quadrupole_coupling_size_MHz": 12.2, "highest_NQR_line_MHz": 3.61}}}, "ground_state": {"method": "r²SCAN", "program": "our DFT code", "energy_above_hull_meV_per_atom": 64, "magnetic_order": "ferrimagnetic", "kind_of_order_is_decided_in_this_method": false}, "notes_on_the_results": {"notes": ["At Ti1, Ti2, Ti3 and Pd, a coarser mesh of k-points may change the gradient by up to a quarter, or by 0.04 × 10²¹ V/m² where it is small.", "The gradients are those of the magnetic state, whose order, uneven filling of the orbitals or slight distortion can give a site a gradient or an asymmetry that the structure's symmetry forbids. Where it makes a site's atoms differ, the largest is given. Vzz runs from −4.14 to −3.93 at Zn2 and from +1.01 to +1.18 at Ti3. An NQR line leaves out the hyperfine field of that order, which would split it.", "Where the asymmetry is near 1, Vzz's sign and axis say little.", "The remaining notes are on the crystal's structure and ground state.", "The magnetic order is undecided, since the lowest states are too close to rank with confidence.", "In its magnetic order, a distortion shifts atoms by up to 0.02 Å, which is averaged out in the structure that is given."]}, "run_times": {"this_property": ["Our DFT code, r²SCAN single point with electric field gradients, 2 runs (12 atoms, spin-polarised): 68 s (540 k-points) and 2.2 min (1,080 k-points) on 16 vCPUs (AMD EPYC)."]}}